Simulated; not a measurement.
{"formula": "C", "space_group": "P6_3/mmc", "property": "relaxed structure and ground state", "method": {"name": "optB88-vdW", "program": "VASP 6.6.1", "in_general": "The crystal is relaxed with density functional theory in VASP, a plane-wave PAW code, using optB88-vdW, a nonlocal van der Waals functional, with spin. DFT starts from a learned potential's guess (PET-MAD or PET-OMat) where that lies near the starting structure, and from the starting structure too where the guess goes far. A few collinear magnetic orders are tried wherever a moment survives, and the relaxation keeps the starting symmetry unless such an order lowers it. All this is at 0 K, for perfectly ordered crystals, without zero-point energy, spin–orbit coupling or a Hubbard U. VASP gives the energies, forces and stresses, and our own optimiser moves the atoms and the cell, with the stress corrected for the finite cutoff."}, "values": {"volume_Å3_per_atom": 8.83, "density_g_per_cm3": 2.26, "formation_energy_eV_per_atom": 0.0, "band_gap_eV": 0.0, "magnetic_order": "none"}, "structure": {"cell": {"a": 2.466, "c": 6.708}, "sites": [["C", "2b", 0, 0, 0.25], ["C", "2c", "1/3", "2/3", 0.25]], "relaxed_in": "optB88-vdW", "starting_structure": "a measured one from the Crystallography Open Database", "before_relaxation": {"space_group": "P6_3/mmc", "cell": {"a": 2.464, "c": 6.711}, "sites": [["C", "2b", 0, 0, 0.25], ["C", "2c", "1/3", "2/3", 0.25]]}}, "measured": ["Measured at an unlisted temperature: a = 2.464 Å and c = 6.711 Å (Trucano and Chen, Nature, 1975; COD 9011577). The relaxed volume is 0.1% larger."], "notes_on_the_results": {"notes": ["Relaxed C: space group P6_3/mmc, 4 atoms in the primitive cell, 8.83 Å³ per atom, 2.26 g/cm³", "Neighbours: C1 has 3 C at 1.42 Å. C2 has 3 C at 1.42 Å.", "The strongest bonds, judged by their lengths, form layers, and the shortest contact between those is C–C at 3.35 Å.", "DFT ends in this structure both from the starting structure and from a learned potential's guess.", "Formation energy: 0.000 eV per atom, from graphite (space group P6_3/mmc).", "Magnetism: no moments survive from a start with parallel spins.", "Band gap (optB88-vdW): none, as the valence and conduction bands overlap, by at least 0.03 eV. The density of states at the Fermi level, averaged over about 0.1 eV, is under 0.02 per eV per atom."]}, "run_times": {"this_calculation": ["VASP, optB88-vdW single point, 2 runs (4 atoms, 192 k-points, spin-polarised, light settings): 11 s each on 16 vCPUs.", "The learned potential PET-OMat, finite-difference Hessian to precondition DFT's relaxation, 5 runs (4 atoms): 9 to 11 s each on 4 vCPUs (AMD EPYC), summing to 50 s.", "VASP, optB88-vdW relaxation, 5 runs (4 atoms): from 15 s (147 k-points, 3 steps) to 2.0 min (192 k-points, 7 steps) on 16 vCPUs, summing to 4.0 min.", "VASP, optB88-vdW single point with band energies (4 atoms, 845 k-points, bands at 1,003 k-points): 41 s on 16 vCPUs (AMD EPYC).", "Together these used 84 vCPU-minutes."]}}